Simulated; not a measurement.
{"formula": "Na2(H6TeO6)(SO4)", "space_group": "Cc", "property": "relaxed structure and formation energy", "method": {"name": "r²SCAN", "program": "dft", "known_error": "On oxides and halides in our tests, it missed measured formation enthalpies by 0.07 eV per atom and volumes by 1% on average. Its competing phases and elements may have used any of our builds. Put on one zero, their energies agreed within 0.13 meV per atom in nine of ten, but about one magnetic run in fifty ended in another state."}, "notes": ["A learned potential took the relaxation's first steps, and DFT finished it. No distortion of lower symmetry was looked for, except any that an order of spins or orbitals brings, so the crystal may be unstable against one.", "The values with spin–orbit coupling rest on a further run, with no atom moved. All the others leave it out.", "The hull is built from a list of measured and predicted phases of these elements, in the same method. Most of those were relaxed by a learned potential and then loosely by DFT, which in a few left the potential's cell as it was.", "The formation energy leaves out zero-point energy, which matters with so much hydrogen.", "A label such as Na1 counts that element's sites, in the structure's order.", "Our list of phases has no other structure of this formula, so none was compared.", "The relaxed crystal is itself among the listed phases, one from the Materials Project.", "The gap in r²SCAN is typically 20 to 30% too narrow, by our tests."], "values": {"formation_energy_eV_per_atom": -1.362, "energy_above_hull_meV_per_atom": 0, "cohesive_energy_eV_per_atom": 3.85, "band_gap_eV": 3.87, "gap_is_direct": true, "least_direct_gap_eV": 3.87, "density_g_per_cm3": 2.91, "volume_Å3_per_atom": 10.6, "magnetic_order": "none", "formation_energy_with_spin_orbit_eV_per_atom": -1.358, "band_gap_with_spin_orbit_eV": 3.88, "least_direct_gap_with_spin_orbit_eV": 3.88, "dimensions_of_bonding": 3, "is_polar": true, "nearest_neighbours_Å": {"H–O": 0.98, "S–O": 1.47, "Te–O": 1.9, "Na–O": 2.3}, "neighbours": {"Na1": "6 O at 2.33 to 2.57 Å", "Na2": "6 O at 2.30 to 2.48 Å", "H1, H2, H4 and H5": "1 O at 0.99 to 1.00 Å, facing 1 O at 1.63 to 1.73 Å (O–H···O 166 to 173°)", "H3 and H6": "1 O at 0.98 to 0.99 Å, facing 1 O at 1.76 to 1.83 Å (O–H···O 173°)", "Te": "6 O at 1.90 to 1.94 Å [TeO₆ octahedron, angles 84 to 95°]", "S": "4 O at 1.47 to 1.50 Å", "O1 and O4": "1 S at 1.48 to 1.50 Å and 1 Na at 2.38 to 2.57 Å", "O2, O3, O6, O8, O9 and O10": "1 H at 0.98 to 1.00 Å, 1 Te at 1.90 to 1.94 Å and 1 Na at 2.30 to 2.48 Å", "O5 and O7": "1 S at 1.47 to 1.49 Å and 2 Na at 2.32 to 2.53 Å"}, "shortest_distances_of_other_pairs_Å": {"Na–Na": 3.38}, "lowest_mixture_of_other_formulas": [{"formula": "H6TeO6", "space_group": "P2_1/c", "share_of_atoms": 0.65, "formation_energy_eV_per_atom": -1.032, "structure_is_from": "the Materials Project"}, {"formula": "Na2SO4", "space_group": "Fddd", "share_of_atoms": 0.35, "formation_energy_eV_per_atom": -1.969, "structure_is_from": "the Materials Project"}], "energy_above_that_mixture_meV_per_atom": -2}, "structure": {"cell": {"a": 5.451, "b": 10.234, "c": 15.249, "beta": 94.36}, "sites": [["Na", "4a", 0, 0.0781, 0], ["Na", "4a", 0.1205, 0.243, 0.1905], ["H", "4a", 0.0002, 0.2925, 0.3793], ["H", "4a", 0.1209, 0.0378, 0.6952], ["H", "4a", 0.1289, 0.2675, 0.8046], ["H", "4a", 0.1412, 0.4534, 0.6675], ["H", "4a", 0.2833, 0.1152, 0.435], ["H", "4a", 0.4053, 0.4949, 0.8241], ["Te", "4a", 0.4607, 0.0074, 0.3094], ["S", "4a", 0.0741, 0.2446, 0.5619], ["O", "4a", 0.0824, 0.1073, 0.5914], ["O", "4a", 0.0966, 0.4671, 0.2003], ["O", "4a", 0.1339, 0.0169, 0.2491], ["O", "4a", 0.1578, 0.2517, 0.4705], ["O", "4a", 0.2531, 0.3249, 0.6179], ["O", "4a", 0.2846, 0.4913, 0.8692], ["O", "4a", 0.3251, 0.2019, 0.0644], ["O", "4a", 0.3208, 0.0234, 0.4193], ["O", "4a", 0.4226, 0.18, 0.8207], ["O", "4a", 0.4649, 0.1944, 0.2915]], "relaxed_in": "r²SCAN", "before_relaxation": {"source": "a calculated one from the Materials Project", "space_group": "Cc", "cell": {"a": 5.52, "b": 10.418, "c": 15.446, "beta": 94.92}, "sites": [["Na", "4a", 0, 0.0793, 0], ["Na", "4a", 0.1203, 0.2529, 0.1916], ["H", "4a", 0.0037, 0.2997, 0.3805], ["H", "4a", 0.1206, 0.0313, 0.6968], ["H", "4a", 0.1286, 0.2614, 0.8081], ["H", "4a", 0.1382, 0.4403, 0.6712], ["H", "4a", 0.2836, 0.1202, 0.4377], ["H", "4a", 0.4042, 0.4902, 0.8242], ["Te", "4a", 0.4606, 0.0145, 0.3118], ["S", "4a", 0.067, 0.2403, 0.5644], ["O", "4a", 0.0709, 0.1031, 0.5908], ["O", "4a", 0.0926, 0.4782, 0.202], ["O", "4a", 0.132, 0.0232, 0.2506], ["O", "4a", 0.1541, 0.2515, 0.4742], ["O", "4a", 0.245, 0.3154, 0.6237], ["O", "4a", 0.2879, 0.4872, 0.8707], ["O", "4a", 0.3212, 0.2047, 0.0663], ["O", "4a", 0.3222, 0.0289, 0.4217], ["O", "4a", 0.4233, 0.1727, 0.8223], ["O", "4a", 0.4627, 0.2015, 0.297]]}}, "notes_on_the_results": {"notes": ["Through its 6 O, Na1 shares edges with 1 Na and 1 S, and corners with 2 Te and 2 S. Through its 6 O, Na2 shares edges with 1 Na and 2 Te, and corners with 2 S. Through its 6 O, Te shares edges with 2 Na, and corners with 2 Na. Through its 4 O, S shares an edge with 1 Na, and corners with 4 Na.", "The formation energy is relative to bcc Na, H₂ molecules, trigonal Te, orthorhombic S₈ and O₂ molecules.", "No moments survive from a start with parallel spins.", "The band gap is direct, at Γ."]}, "run_times": {"relaxation_and_ground_state": ["The learned potential PET-MAD, first guess at the structure, which DFT may not use (40 atoms): 25 s on 4 vCPUs (AMD EPYC).", "r²SCAN single point, 2 runs (40 atoms): 22 s (96 k-points) and 24 s (30 k-points, spin-polarised) on 16 vCPUs (Intel Xeon).", "r²SCAN single point (40 atoms, 16 k-points): 24 s on 4 vCPUs (Intel Xeon).", "r²SCAN relaxation (40 atoms, 30 k-points, 6 steps): 19 s on 16 vCPUs (Intel Xeon).", "r²SCAN single point with band energies, 2 runs (40 atoms, 30 k-points): 10 s (bands at 5 k-points) and 37 s (bands at 44 k-points) on 16 vCPUs (Intel Xeon).", "r²SCAN+SOC single point with band energies (40 atoms, 16 k-points, bands at 8 k-points): 45 s on 16 vCPUs (Intel Xeon).", "Together these used 45 vCPU-minutes."]}}